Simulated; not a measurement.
{"formula": "Ca2SnN", "space_group": "P2_1/m", "property": "Bader charges", "method": {"name": "r²SCAN, with Bader's analysis of the density", "program": "our DFT code", "known_error": "In our tests on over 100 crystals, our DFT code's and VASP's mean charges of an element differed by 0.01 e in the median, and by about 0.3 e at most, in perchlorates, where our DFT code's match a calculation with all the electrons."}, "notes": ["A Bader charge is not an oxidation state: in a salt it's usually smaller, and in an alloy it also counts how the atoms share the space.", "Our own script averages the atoms' charges, and gives any maximum of the density on a bond between two like atoms of a non-metal or metalloid to those atoms.", "Electrons between the atoms, as in an electride, count as an atom's unless the density has a maximum there.", "The values leave out spin–orbit coupling.", "The remaining notes are on the crystal's structure and ground state.", "r²SCAN can give a metal moments that are too large, or that the real one lacks, and can choose the wrong order."], "caution": "The crystal's structure or ground state is in some doubt; see the notes after the results.", "structure": {"cell": {"a": 6.179, "b": 3.59, "c": 8.534, "beta": 104.68}, "sites": [["Ca", "2e", 0.0266, 0.25, 0.3448], ["Ca", "2e", 0.4643, 0.25, 0.6456], ["Sn", "2e", 0.3044, 0.25, 0.0083], ["N", "2e", 0.755, 0.25, 0.5061]], "relaxed_in": "r²SCAN", "starting_structure": "a calculated one from the Alexandria database"}, "values": {"mean_charges_e": {"Ca": 1.38, "Sn": -0.74, "N": -2.01}, "mean_basin_volumes_Å3": {"Ca": 14.3, "Sn": 42.1, "N": 20.8}}, "ground_state": {"method": "r²SCAN", "program": "our DFT code", "energy_above_hull_meV_per_atom": 65, "magnetic_order": "ferromagnetic", "kind_of_order_is_decided_in_this_method": false}, "notes_on_the_results": {"notes": ["The remaining notes are on the crystal's structure and ground state.", "Another structure of this formula, one from Alexandria in space group Cmcm, lies 51 meV per atom below the crystal.", "The magnetic order is undecided, since a rougher run with opposed spins, which are slight within the atomic spheres, ended near or below parallel spins and wasn't followed up."]}, "run_times": {"this_property": ["Our DFT code, r²SCAN single point with Bader charges (8 atoms, 490 k-points, spin-polarised): 21 s on 16 vCPUs (AMD EPYC)."]}}